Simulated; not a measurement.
{"formula": "Sc2ZrN3", "space_group": "P-3m1", "property": "vacancy", "of": {"defect": "Sc vacancy", "charge": 0}, "method": {"name": "r²SCAN supercell, relaxed in a fixed cell", "program": "dft", "known_error": "In 25 pure metals the vacancy's energy was 0.3 eV from the measured one on average and up to 1.1 eV off; no alloy or metallic compound was checked, and of magnetic compounds only two oxides, whose O vacancies were 0.3 and 0.9 eV too high."}, "notes": ["It is in a supercell of 54 atoms that repeats every 9.6 Å.", "In the compound the chemical potential of Sc is at most its element's, and wherever it is lower, the vacancy costs less by as much."], "caution": "Some of these results are doubtful; see the notes after them.", "structure": {"cell": {"a": 3.2, "c": 7.842}, "sites": [["Sc", "2d", "1/3", "2/3", 0.3373], ["Zr", "1a", 0, 0, 0], ["N", "1b", 0, 0, 0.5], ["N", "2d", "1/3", "2/3", 0.8327]], "relaxed_in": "r²SCAN", "starting_structure": "a calculated one from the Open Quantum Materials Database"}, "values": {"formation_energy_with_its_atom_put_in_its_element_eV": 4.97, "the_same_with_no_atom_moved_eV": 6.59, "element_as": "hcp Sc (space group P6_3/mmc, ferromagnetic in r²SCAN, unlike the real metal; the moments lower that metal by about 40 meV per Sc atom)", "change_of_net_moment_muB": 0.0}, "ground_state": {"method": "r²SCAN", "program": "dft", "energy_above_hull_meV_per_atom": 11, "magnetic_order": "none"}, "notes_on_the_results": {"notes": ["The energy with no atom moved is rough, since it adds the gain by relaxing as found on the relaxation's coarser k-points.", "Relaxing moves the nearest atoms: 6 N by 0.14 Å outwards.", "The final run's finer k-points lowered the vacancy's energy by 0.15 eV, which is included. A learned potential (PET-OMat) gave DFT its first guess, and found no other low minimum by pushing the atoms around this vacancy.", "The remaining notes are on the crystal's structure and ground state.", "The crystal lies 11 meV per atom above another structure of this formula, one from Alexandria in space group Immm."]}, "run_times": {"this_property": ["The learned potential PET-OMat, relaxations of a supercell with a vacancy (53 atoms, 1 defect position): 18 s on 16 vCPUs (AMD EPYC).", "r²SCAN relaxation in a fixed cell, 2 runs (3×3×3 k-mesh, 4 steps): 18 s (53 atoms) and 20 s (54 atoms) on 16 vCPUs (AMD EPYC).", "r²SCAN single point, 3 runs (53 atoms): from 25 s (3×3×3 k-mesh, spin-polarised) to 50 s (6×6×6 k-mesh) on 16 vCPUs (AMD EPYC), summing to 1.8 min.", "r²SCAN single point, 3 runs: from 6 s (6 atoms, 243 k-points) to 49 s (53 atoms, 3×3×3 k-mesh) on 4 vCPUs (AMD EPYC), summing to 68 s.", "Together these used 48 vCPU-minutes.", "Its runs, timed or not, include those on the perfect crystal, but not any shared ones behind its element's energy."]}}